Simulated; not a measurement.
{"material": "amorphous SiO₂/largely crystalline HfO₂ with an oxide layer of 75% In and 25% La", "family": "dipole layers between amorphous silica and largely crystalline hafnia", "design": {"dopant": "La", "codopant": "In", "share": 75}, "added_cations_1e14_per_cm2": {"In": 5.44, "La": 1.81}, "method": "Learned potentials made this structure. NEP89 quenched the two films, and PET-MAD relaxed them, and then, with every mass set to 25 u, melted the middle of the stack at 5000 K, held it at 3200 K for 4.5 ps, cooled it to 1400 K in 9 ps and then to 100 K, and relaxed it. r²SCAN at 500 eV (PAW, Γ point, dipole correction) then relaxed it for up to 12 steps, towards 0.12 eV/Å. Atoms tagged 0 stayed where the potentials put them, and those tagged 2 moved as one body. The undoped stacks' and crystalline oxides' values were calculated beforehand in the DFT code, with the same PAW files. A threshold shift is the vacuum step of a blank, which is the same stack with a layer of HfO₂, less this stack's.", "check_against_measurements": "This method missed its check: for six elements, differences between mean shifts were 0.32 V off, where 0.25 was allowed and predicting no change gives 0.44. That supports a large change's direction, and not its size. The other quantities are unchecked. No measured shift was compared for In.", "limits": "There is no silicon channel, gate metal or fixed charge, and the layer was put at the interface by hand. The potentials have no explicit long-range electrostatics. PET-MAD's energies favour large dipoles more than r²SCAN's do, so it probably exaggerates differences between layers. The slab's free faces can set its gap. The melt's height is fixed by an assumed volume for each oxide, which the added thickness mostly repeats.", "note": "This is one small glass. Its step scatters from glass to glass by 0.6 to 1.2 V, depending on the layer, so only the mean of many is a prediction. A state's shares are as the DFT code divides it among the atoms, and another division would give other shares.", "zero_of_the_shifts": "The blank only adds HfO₂ to HfO₂, which should shift nothing, yet its vacuum step lies 0.26 ± 0.05 V from that of the stack with no layer, for an unknown cause. So the zero of these shifts is unsure by about that much, and those from the blank were mostly more negative than the measured ones. This layer's mean shift is negative from the blank and positive from the stack with no layer, so the calculation doesn't show which way it moves a threshold.", "threshold_shift_of_all_cells_V": {"mean": -0.252, "standard_error": 0.069, "cells": 127, "mean_from_the_stack_with_no_layer": 0.016}, "r2SCAN": {"vacuum_step_hafnia_less_silica_eV": -1.177, "slab_gap_eV": 3.118, "highest_filled_state_shares": {"O": 0.96, "Si": 0.0, "Hf": 0.04, "La": 0.0, "In": 0.0}, "lowest_empty_state_shares": {"O": 0.57, "Si": 0.02, "Hf": 0.06, "La": 0.02, "In": 0.32}, "threshold_shift_V": 0.006, "largest_force_left_eV_per_angstrom": 0.098, "dopants": {"In": {"effective_coordination_number": 4.83, "oxygen_bond_angstrom": 2.129, "share_of_its_oxygens_on_Si": 0.27, "share_of_its_oxygens_on_Hf": 0.64}, "La": {"effective_coordination_number": 5.56, "oxygen_bond_angstrom": 2.479, "share_of_its_oxygens_on_Si": 0.27, "share_of_its_oxygens_on_Hf": 0.55}}, "Si_O_Si_bridges": 42, "oxygens_on_one_Si": 12, "O_O_bonds": 0}, "structure_from_the_learned_potentials": {"cell_angstrom": [10.5, 10.5, 29.0], "elements": "O O O O O Si Si O O O O O O O Si O O Si O O O Si Si Si Si O O Si O O O Si O Si O O O O O O O Si O O O Si O Si O O Si Si O O Si O Si O O Si Si O O O Si O Si O O Si O Si Hf Hf Hf Hf Hf O O O O Hf O O Hf O Hf Hf Hf O O O O Hf O Hf O O O O O O O O O O O O O O O Hf Hf O Hf O Hf O O O Hf O Hf O O O O Hf O Hf O Hf Hf Hf O O O O O O O O O Hf La O O O In O O La In O In O In O In O O In O O", "tags": "11101111001111100001111010001011000001101101100001000001001011000110000121212121212221212211122211122221221121121221221211112211111121221221221111111111111111111111", "positions_angstrom": [[4.732, 10.382, 11.127], [2.096, 9.041, 10.732], [2.084, 4.551, 9.966], [6.349, 4.383, 5.669], [6.784, 9.102, 9.004], [5.618, 9.242, 11.86], [2.982, 5.023, 11.226], [5.297, 7.761, 11.385], [3.03, 7.819, 6.021], [0.044, 4.913, 8.4], [0.367, 10.117, 12.608], [8.04, 2.331, 12.029], [8.108, 0.731, 9.897], [6.736, 5.5, 11.74], [3.615, 0.94, 10.578], [4.617, 9.996, 6.19], [5.6, 1.878, 5.675], [1.66, 4.864, 8.456], [2.139, 3.711, 7.424], [2.156, 6.02, 12.192], [7.235, 9.525, 11.587], [8.038, 2.269, 10.418], [2.502, 9.365, 9.167], [7.954, 4.515, 5.933], [5.763, 6.294, 10.778], [3.749, 8.804, 8.37], [10.024, 2.492, 7.355], [2.183, 3.877, 5.803], [6.729, 2.914, 9.709], [4.959, 3.397, 7.749], [2.353, 0.957, 11.651], [1.084, 6.334, 16.902], [3.728, 3.622, 5.373], [8.817, 10.15, 6.07], [9.662, 0.844, 5.338], [1.021, 2.878, 5.207], [1.15, 9.013, 8.368], [5.48, 2.743, 13.366], [6.447, 6.548, 9.313], [2.187, 6.271, 7.861], [5.586, 3.043, 16.247], [4.096, 3.549, 13.593], [5.723, 0.973, 8.148], [9.17, 8.753, 9.842], [2.888, 0.441, 9.215], [6.803, 7.678, 8.22], [1.872, 5.429, 5.394], [10.202, 9.527, 8.852], [5.679, 7.827, 7.051], [4.332, 2.285, 10.103], [5.149, 3.364, 6.121], [10.038, 2.383, 5.727], [9.385, 9.998, 7.571], [8.171, 4.303, 7.549], [5.798, 0.552, 6.566], [4.328, 5.587, 10.544], [9.48, 3.697, 8.297], [8.848, 3.365, 5.187], [0.037, 5.456, 17.878], [4.233, 8.568, 6.856], [7.831, 9.669, 10.075], [9.254, 3.123, 9.781], [7.244, 10.468, 6.186], [8.555, 5.945, 5.417], [9.135, 7.288, 6.136], [3.339, 3.778, 12.183], [5.436, 2.393, 8.912], [8.223, 7.359, 7.495], [0.26, 7.228, 6.314], [1.817, 6.752, 6.349], [8.934, 8.699, 5.335], [1.164, 10.343, 11.232], [0.99, 1.337, 23.377], [4.465, 4.819, 19.52], [3.584, 3.087, 22.292], [9.801, 8.302, 19.683], [8.833, 6.587, 22.268], [8.546, 3.397, 17.506], [2.468, 4.836, 21.996], [10.002, 6.509, 13.622], [7.713, 4.838, 21.984], [2.431, 2.181, 18.926], [4.955, 3.091, 23.765], [7.397, 10.081, 23.802], [6.249, 1.336, 23.388], [1.031, 6.949, 20.082], [3.585, 6.589, 22.289], [3.974, 1.81, 16.087], [8.831, 10.087, 22.268], [2.142, 3.085, 23.813], [9.201, 3.479, 20.036], [0.125, 7.45, 16.146], [5.479, 7.452, 15.988], [6.25, 4.837, 23.385], [10.199, 3.087, 23.744], [0.994, 4.834, 23.378], [0.339, 0.307, 15.492], [4.461, 5.109, 17.588], [2.056, 4.144, 19.246], [4.994, 1.343, 21.806], [4.995, 8.337, 21.805], [7.398, 6.587, 23.799], [2.14, 6.587, 23.805], [3.454, 9.939, 20.08], [7.714, 8.336, 21.981], [10.242, 1.34, 21.787], [2.315, 2.49, 16.977], [0.527, 1.742, 18.856], [10.242, 8.341, 21.789], [6.388, 10.446, 16.117], [7.443, 6.194, 17.067], [6.251, 8.334, 23.383], [8.109, 5.016, 18.605], [7.398, 3.088, 23.801], [0.994, 8.338, 23.376], [3.705, 6.61, 20.125], [3.583, 10.09, 22.288], [4.954, 10.09, 23.76], [8.608, 8.448, 18.074], [2.139, 10.088, 23.809], [2.538, 8.119, 19.39], [6.97, 1.462, 19.026], [5.287, 0.443, 19.524], [6.421, 4.718, 19.388], [10.2, 6.588, 23.743], [4.954, 6.589, 23.765], [0.808, 9.121, 18.664], [6.838, 8.656, 17.051], [5.844, 9.288, 18.652], [5.614, 5.233, 15.997], [3.966, 2.914, 20.145], [0.459, 5.051, 19.874], [8.831, 3.088, 22.269], [9.072, 1.475, 19.374], [2.466, 1.339, 21.994], [10.242, 4.835, 21.791], [5.605, 9.443, 13.454], [2.469, 8.341, 21.995], [4.992, 4.842, 21.806], [9.005, 6.371, 20.015], [10.198, 10.093, 23.742], [7.713, 1.336, 21.99], [9.007, 10.111, 20.192], [1.38, 6.519, 13.914], [10.433, 2.509, 16.329], [2.302, 7.112, 17.645], [8.286, 8.707, 15.408], [4.422, 4.963, 14.4], [7.112, 3.941, 13.0], [3.461, 0.016, 15.269], [4.145, 1.166, 18.093], [7.884, 0.143, 13.972], [10.047, 9.415, 16.795], [0.223, 0.198, 9.957], [8.68, 6.631, 15.177], [7.342, 5.08, 14.718], [7.221, 1.837, 16.825], [8.412, 1.971, 15.025], [1.737, 10.26, 14.137], [9.076, 0.753, 17.474], [2.416, 8.238, 14.193], [4.337, 8.689, 14.887], [1.533, 5.419, 15.619], [3.098, 2.634, 14.489]]}, "structure_after_r2SCAN": {"cell_angstrom": [10.5, 10.5, 29.0], "elements": "O O O O O Si Si O O O O O O O Si O O Si O O O Si Si Si Si O O Si O O O Si O Si O O O O O O O Si O O O Si O Si O O Si Si O O Si O Si O O Si Si O O O Si O Si O O Si O Si Hf Hf Hf Hf Hf O O O O Hf O O Hf O Hf Hf Hf O O O O Hf O Hf O O O O O O O O O O O O O O O Hf Hf O Hf O Hf O O O Hf O Hf O O O O Hf O Hf O Hf Hf Hf O O O O O O O O O Hf La O O O In O O La In O In O In O In O O In O O", "tags": "11101111001111100001111010001011000001101101100001000001001011000110000121212121212221212211122211122221221121121221221211112211111121221221221111111111111111111111", "positions_angstrom": [[4.71, 10.335, 11.036], [2.076, 9.086, 10.726], [2.08, 4.576, 9.967], [6.349, 4.383, 5.669], [6.802, 9.111, 9.001], [5.63, 9.284, 11.86], [2.971, 5.169, 11.178], [5.434, 7.754, 11.515], [3.03, 7.819, 6.021], [0.044, 4.913, 8.4], [0.326, 10.26, 12.562], [7.953, 2.363, 12.013], [8.112, 0.77, 9.869], [6.599, 5.321, 11.72], [3.619, 0.939, 10.54], [4.617, 9.996, 6.19], [5.6, 1.878, 5.675], [1.66, 4.864, 8.456], [2.139, 3.711, 7.424], [2.091, 6.123, 12.146], [7.229, 9.629, 11.586], [8.018, 2.305, 10.406], [2.5, 9.378, 9.156], [7.954, 4.515, 5.933], [5.762, 6.297, 10.797], [3.749, 8.804, 8.37], [10.024, 2.492, 7.355], [2.183, 3.877, 5.803], [6.735, 2.94, 9.662], [4.959, 3.397, 7.749], [2.366, 0.995, 11.628], [1.036, 6.846, 16.77], [3.728, 3.622, 5.373], [8.817, 10.15, 6.07], [9.662, 0.844, 5.338], [1.021, 2.878, 5.207], [1.15, 9.013, 8.368], [5.453, 2.889, 13.569], [6.482, 6.574, 9.35], [2.187, 6.271, 7.861], [5.531, 3.534, 16.266], [4.105, 3.811, 13.574], [5.723, 0.973, 8.148], [9.177, 8.785, 9.871], [2.869, 0.46, 9.184], [6.803, 7.678, 8.22], [1.872, 5.429, 5.394], [10.202, 9.527, 8.852], [5.679, 7.827, 7.051], [4.349, 2.283, 10.101], [5.149, 3.364, 6.121], [10.038, 2.383, 5.727], [9.385, 9.998, 7.571], [8.171, 4.303, 7.549], [5.798, 0.552, 6.566], [4.245, 5.83, 10.454], [9.48, 3.697, 8.297], [8.848, 3.365, 5.187], [0.027, 5.963, 17.764], [4.233, 8.568, 6.856], [7.836, 9.711, 10.071], [9.255, 3.143, 9.79], [7.244, 10.468, 6.186], [8.555, 5.945, 5.417], [9.135, 7.288, 6.136], [3.487, 3.96, 12.1], [5.443, 2.395, 8.904], [8.223, 7.359, 7.495], [0.26, 7.228, 6.314], [1.817, 6.752, 6.349], [8.934, 8.699, 5.335], [1.142, 10.398, 11.197], [0.963, 1.839, 23.247], [4.418, 5.312, 19.4], [3.558, 3.59, 22.162], [9.758, 8.811, 19.55], [8.806, 7.089, 22.139], [8.576, 3.868, 17.404], [2.442, 5.338, 21.867], [9.905, 6.837, 13.538], [7.686, 5.34, 21.854], [2.404, 2.653, 18.795], [4.929, 3.594, 23.636], [7.371, 10.584, 23.672], [6.223, 1.838, 23.258], [1.002, 7.455, 19.945], [3.559, 7.091, 22.159], [4.017, 2.174, 15.986], [8.804, 10.589, 22.138], [2.115, 3.587, 23.683], [9.15, 3.97, 19.929], [0.046, 7.941, 16.028], [5.42, 7.895, 15.96], [6.223, 5.339, 23.256], [10.173, 3.589, 23.614], [0.968, 5.337, 23.249], [0.315, 0.813, 15.359], [4.366, 5.622, 17.492], [2.028, 4.619, 19.153], [4.968, 1.846, 21.677], [4.968, 8.84, 21.675], [7.372, 7.089, 23.67], [2.114, 7.09, 23.676], [3.412, 10.457, 19.965], [7.688, 8.839, 21.851], [10.215, 1.843, 21.657], [2.339, 2.943, 16.864], [0.477, 2.275, 18.673], [10.216, 8.843, 21.659], [6.304, 10.988, 16.013], [7.413, 6.66, 16.992], [6.225, 8.837, 23.254], [8.085, 5.485, 18.52], [7.371, 3.59, 23.672], [0.967, 8.84, 23.247], [3.664, 7.117, 19.991], [3.556, 10.592, 22.158], [4.927, 10.592, 23.63], [8.545, 8.958, 17.957], [2.113, 10.59, 23.68], [2.505, 8.623, 19.254], [6.94, 1.97, 18.891], [5.258, 0.976, 19.433], [6.372, 5.181, 19.241], [10.174, 7.09, 23.613], [4.927, 7.091, 23.635], [0.763, 9.623, 18.533], [6.768, 9.159, 16.953], [5.816, 9.814, 18.558], [5.56, 5.668, 15.923], [3.96, 3.381, 19.998], [0.447, 5.56, 19.753], [8.804, 3.59, 22.139], [9.037, 1.986, 19.223], [2.44, 1.842, 21.864], [10.216, 5.338, 21.661], [5.53, 9.64, 13.423], [2.442, 8.843, 21.866], [4.966, 5.344, 21.676], [8.974, 6.864, 19.887], [10.171, 10.595, 23.612], [7.687, 1.839, 21.861], [8.985, 10.628, 20.056], [1.292, 6.894, 13.754], [10.474, 2.982, 16.2], [2.263, 7.643, 17.484], [8.19, 9.191, 15.297], [4.412, 5.26, 14.316], [7.207, 4.008, 13.224], [3.412, 0.363, 15.228], [4.111, 1.61, 17.979], [7.636, 0.574, 13.867], [9.983, 9.91, 16.652], [0.229, 0.24, 9.903], [8.606, 7.096, 15.107], [7.285, 5.517, 14.678], [7.213, 2.366, 16.697], [8.245, 2.598, 14.765], [1.722, 10.722, 14.023], [9.033, 1.25, 17.297], [2.308, 8.623, 14.036], [4.172, 8.988, 14.839], [1.473, 5.9, 15.501], [3.005, 2.961, 14.424]]}, "run_times": ["melt and quench of 2 cells with the learned potential PET-MAD, 64 runs (164 atoms): 2,007 to 5,425 s each on 4 vCPUs (AMD EPYC, Intel Xeon).", "r²SCAN relaxation, 127 runs (164 atoms): 134 to 1,088 s each on 16 vCPUs (AMD EPYC, Intel Xeon).", "HSE06 single point, 4 runs (164 atoms): 428 to 749 s each on 16 vCPUs (AMD EPYC)."]}